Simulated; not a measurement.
{"fragment": "CH3CH2CH2C", "formula": "C4H7", "face": "C54-TiSi₂(131)", "about": "Part of a network of reactions for the thermal atomic layer deposition of TiSi2 on itself. The slab was cut from the crystal at rev-vdW-DF2's lattice (a = 4.805, b = 8.267, c = 8.541 Å), and is 7.5 Å thick, with its lowest 50% of atoms held and Si and Ti outermost. In rev-vdW-DF2 its surface energy is 10% above that of the lowest face that was tried, (111), at chemical potentials midway between those of the film's equilibria with its two neighbouring solids. In rev-vdW-DF2's tests of this slab with Cl, CO and an adatom, a finer k-mesh than the energies' moved an energy of adsorption by up to 0.01 eV (0.8%), a wider cell (where the site was the same) by 0.008 eV (0.5%), and more held layers by 0.01 eV (0.7%), where the percentages are of those energies' mean size. By rev-vdW-DF2's static energies this ending would take up more Si even at the film's Si-poor limit, so a lone fragment here binds to a face that would probably be partly covered. The film is taken to be this form of the crystal, though it may grow in another, or be amorphous.", "method": "Plane-wave PAW DFT. rev-vdW-DF2 made the structures and vibrations, from starts that learned potentials proposed, and r²SCAN+rVV10, optB88-vdW and RPBE are single points on those structures. optB88-vdW is close kin to rev-vdW-DF2, so their agreement shows little, and RPBE has no dispersion, so it binds large fragments too weakly. A star marks what is adsorbed. Each fragment is alone in its cell on a clean face, where a film that grows is crowded and rough. Energies are electronic, with no zero-point energy unless they say so. The slab is Ti24Si48, with its lowest 36 atoms held, in a cell of 1.11 nm² by 25 Å, with a dipole correction. Its k-mesh is 2×2 shifted for structures and 3×3 shifted for energies, which are extrapolated from a Gaussian smearing of 0.2 eV. Each energy had a search for lower electronic states. rev-vdW-DF2's also tested for a magnet, and the other methods have spin only where it found one. Free molecules and solids were relaxed in rev-vdW-DF2 too, in cells and meshes of their own, and each method has one cutoff for them and the slab. Atoms count as bonded within 1.22 times the sum of their covalent radii plus 0.1 Å, and hollows of different stacking aren't told apart. Wavenumbers are with the slab held still, so by the reduced mass the stretch of a bond to one of its atoms is too low, by up to about half where that atom is much the lighter.", "search": "The learned potential PET-MAD relaxed 112 starts, which were made by docking it at random sites. It then tried 64 changes to the lowest. Another learned potential relaxed 144 more starts. DFT relaxed 5 of the proposed structures.", "known_errors": ["Against 9 binding energies of H, O and small molecules on Ru, Rh and Ir, derived from measurements, the mean absolute error was 0.33 eV (29% of the mean size) in rev-vdW-DF2, 0.49 (43%) in r²SCAN+rVV10, 0.33 (29%) in optB88-vdW and 0.29 (25%) in RPBE. In rev-vdW-DF2, all of them were too strong. RPBE's error is mostly that of NH₃ and two alkanes, which it binds too weakly or not at all. In rev-vdW-DF2, 7 differences between them of over 0.2 eV (0.61 on average) were 25% off, and 100% had the right sign. So rev-vdW-DF2 missed our pass mark (0.2 eV and 25%, with differences under 50% off and 85% right in sign). Trends between faces are barely tested. No measured case had a halogen, a precursor or a large ligand, or was on Mo or a compound.", "A random 75 early fragments were searched again, about three times as hard and from another seed. In rev-vdW-DF2 that found a state over 0.1 eV lower (3% of a mean formation energy) in 6 of them, by at most 0.8 eV. The larger ones among them had had about 50 to 65 starts on PET-MAD, where later ones have 112."], "first_starts_that_became_something_else_on_PET-MAD": {"cyclo[CCH2(CH3)CH2]*": 1, "CH3CH2CHCH*": 1}, "formation_energy_eV": {"reaction": "4 CH4(g) → CH3CH2CH2C* + 4.5 H2(g)", "rev-vdW-DF2": 2.26, "r²SCAN+rVV10": 2.51, "optB88-vdW": 2.19, "RPBE": 3.73, "range": "1.54 eV, 58% of their mean size (0.32 eV without RPBE)", "signs": "agree"}, "in_rev-vdW-DF2": {"bonded": "C to 2 Si and 2 Ti; C to 1 Ti; H to 1 Ti", "bonds_to_the_slab_Å": {"C1–Si(s)": [1.84, 1.86], "C1–Ti(s)": [2.42, 2.54], "C8–Ti(s)": [2.58], "H10–Ti(s)": [2.12]}, "own_bonds_Å": {"C1–C2": 1.53, "C2–C5": 1.53, "C5–C8": 1.53}, "bader_charge_e": -1.8, "bader_charges_e": {"C1": -1.81, "C2": 0.06, "C5": 0.06, "C8": -0.06}, "work_function_eV": {"clean": 4.38, "with_it": 3.85}, "d_band_centre_of_the_bonded_atoms_when_clean_eV": 1.09, "largest_move_of_a_slab_atom_Å": 0.43, "wavenumbers_cm-1": "80 102 142 181 235 313 354 459 513 682 763 857 889 964 1019 1065 1080 1206 1217 1292 1306 1313 1415 1433 1436 1515 2709 2817 2892 2921 2935 2970 3003", "poses_and_their_eV_above_it_on_the_structures_mesh": [["C to 2 Si and 2 Ti; C to 1 Ti; H to 1 Ti", 0.0], ["C to 2 Si and 2 Ti; C to 1 Ti", 0.06], ["C to 2 Si and 2 Ti; C to 1 Ti; H to 1 Ti", 0.08], ["C to 2 Si and 2 Ti", 0.11], ["C to 1 Si and 2 Ti; C to 1 Ti; H to 1 Ti", 0.16]], "structure_Å": "C1 0.00 0.00 0.67; C2 0.14 0.35 2.16; H3 1.04 0.98 2.30; H4 -0.72 0.97 2.48; C5 0.24 -0.88 3.06; H6 0.49 -0.56 4.09; H7 -0.74 -1.39 3.12; C8 1.28 -1.88 2.55; H9 2.18 -1.36 2.13; H10 0.83 -2.60 1.83; H11 1.68 -2.54 3.34; Ti(s) -1.47 1.64 -0.60; Si(s) 1.17 0.69 -0.60; Si(s) -1.48 -0.89 0.03; Ti(s) 1.48 -1.79 -0.02"}, "run_times": ["a search for a fragment's poses with the learned potential PET-MAD (83 atoms): 826 s on 16 vCPUs (Intel Xeon).", "relaxations with a learned potential, and not DFT (83 atoms): 31 s on one shared H100.", "rev-vdW-DF2 relaxation of a slab, 6 runs (72 to 83 atoms): 31 to 148 s each on 16 vCPUs (AMD EPYC, Intel Xeon).", "rev-vdW-DF2 single point on a slab, with a search for lower electronic states, 3 runs (72 to 83 atoms): 14 to 344 s each on 16 vCPUs (AMD EPYC).", "r²SCAN+rVV10 single point on a slab, with a search for lower electronic states, 2 runs (72 to 83 atoms): 104 to 371 s each on 16 vCPUs (AMD EPYC, Intel Xeon).", "optB88-vdW single point on a slab, with a search for lower electronic states, 2 runs (72 to 83 atoms): 31 to 50 s each on 16 vCPUs (AMD EPYC).", "RPBE single point on a slab, with a search for lower electronic states, 2 runs (72 to 83 atoms): 40 to 52 s each on 16 vCPUs (Intel Xeon).", "rev-vdW-DF2 force constants of an adsorbate by finite differences in the DFT code, 2 runs (83 atoms): 352 to 762 s each on 16 vCPUs (AMD EPYC, Intel Xeon)."]}